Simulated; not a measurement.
{"step": "CHCCCHCHC* → CCHCHC* + CHC*", "face": "Rh(211)", "about": "Part of a network of reactions for the thermal atomic layer deposition of Rh on itself. The slab was cut from the crystal at rev-vdW-DF2's lattice (a = 3.811 Å), and is 8.4 Å thick, with its lowest 50% of atoms held. It has (111) terraces three atoms wide, between (100) steps. In rev-vdW-DF2's tests of this slab with Cl, CO and an adatom, a finer k-mesh than the energies' moved an energy of adsorption by up to 0.02 eV (1.3%), a wider cell (where the site was the same) by 0.006 eV (0.4%), and more held layers by 0.03 eV (1.7%), where the percentages are of those energies' mean size. The clean slab has no moment in rev-vdW-DF2, but r²SCAN+rVV10 has a magnetic state that is 2 meV an atom lower, which isn't used.", "method": "Plane-wave PAW DFT in our DFT code. rev-vdW-DF2 made the structures and vibrations, from starts that learned potentials proposed, and r²SCAN+rVV10, optB88-vdW and RPBE are single points on those structures. optB88-vdW is close kin to rev-vdW-DF2, so their agreement shows little, and RPBE has no dispersion, so it binds large fragments too weakly. A star marks what is adsorbed. Each fragment is alone in its cell on a clean face, where a film that grows is crowded and rough. Energies are electronic, with no zero-point energy unless they say so. The slab is Rh72, with its lowest 36 atoms held, in a cell of 1.07 nm² by 25 Å, with a dipole correction. Its k-mesh is 2×2 shifted for structures and 3×3 for energies, which are extrapolated from a Gaussian smearing of 0.2 eV. Each energy had a search for lower electronic states. rev-vdW-DF2's also tested for a magnet, and the other methods have spin only where it found one. Wavenumbers are with the slab held still, so by the reduced mass the stretch of a bond to one of its atoms is too low, by up to about half where that atom is much the lighter. Reactants and products are each at their lowest found, and apart, from runs that aren't among those timed here. Atoms count as bonded within 1.22 times the sum of their covalent radii plus 0.1 Å, and hollows of different stacking aren't told apart.", "search": "The learned potential PET-MAD began 18 scans and 40 guesses with the bonds half made, and refined the lowest, which it also tried at 24 other places. Another learned potential climbed from 32 copies of the lowest tops. DFT tried 4 of the lowest paths, and a lower one may exist. Moves between sites and conformers are taken to be faster than the step. One calculator jumped between all these structures, which is the likely cause of any warning on its trajectory's energy.", "known_errors": ["Against 15 barriers of small molecules on Ru, Rh, Ir and NiAl, derived from measurements (three are those of functionals that match molecular beams, one of them RPBE), the mean absolute error was 0.41 eV (46% of the mean size) in rev-vdW-DF2, 0.50 (55%) in r²SCAN+rVV10, 0.35 (39%) in optB88-vdW and 0.16 (18%) in RPBE. On average rev-vdW-DF2 put the 7 from the gas 0.56 eV (77%) too low, the 5 splittings on the surface 0.29 eV (31%) too low and the 3 recombinations 0.28 eV (22%) too high. In rev-vdW-DF2, 29 differences between them of over 0.2 eV (0.87 on average) were 58% off, and 86% had the right sign. So rev-vdW-DF2 missed our pass mark (0.2 eV and 25%, with differences under 50% off and 85% right in sign). RPBE met it. Trends between faces are barely tested. No measured case had a halogen, a precursor or a large ligand, or was on Mo or a silicide.", "A random 162 steps were searched again on PET-MAD alone, about three times as hard and from another seed. In rev-vdW-DF2 its top was over 0.1 eV lower (about 14% of a typical barrier) in 24, and that much higher in 11. Only 10 of the lower ones were converged saddles that lead to the products, and those were at most 0.5 eV lower.", "As a test of the program alone, VASP made r²SCAN+rVV10 single points on the same structures for 1099 steps of smaller fragments without spin. Its barriers differed from our DFT code's by a mean 0.004 eV (0.6% of their mean size), and by at most 0.03."], "outcome": "The top is a saddle that was converged on DFT's forces, with a negative curvature along its mode. DFT relaxations from its two sides gave the structures before and after it. Those could stop at 0.05 eV/Å, so either may be a shelf and no true minimum.", "top_above_the_reactants_eV": {"rev-vdW-DF2": 1.06, "r²SCAN+rVV10": 1.03, "optB88-vdW": 1.18, "RPBE": 1.32, "range": "0.29 eV, 25% of their mean size (0.15 eV without RPBE)"}, "reaction_energy_eV": {"rev-vdW-DF2": -0.69, "r²SCAN+rVV10": -0.87, "optB88-vdW": -0.56, "RPBE": -0.48, "range": "0.39 eV, 60% of their mean size (0.31 eV without RPBE)", "signs": "agree"}, "rates": {"about": "By transition-state theory, at kT/h over the highest in free energy of the top and the two sides, with no tunnelling, diffusion or count of equivalent paths. Where two fragments meet, a constant is per site, and is to be multiplied by both coverages. The adsorbate's atoms vibrate harmonically on a rigid slab, with imaginary modes and those under 50 cm⁻¹ raised to that, which understates the entropy of what is loosely bound.", "°C": [200, 300, 400], "forward": {"rev-vdW-DF2_zero_point_change_to_the_top_eV": -0.08, "rev-vdW-DF2_prefactor_over_the_top_at_300_°C_per_s": "1.3e+13", "log10_rate_constant_per_s": {"rev-vdW-DF2": [2.5, 4.4, 5.8], "r²SCAN+rVV10": [2.8, 4.7, 6.0], "optB88-vdW": [1.3, 3.4, 4.9], "RPBE": [-0.2, 2.2, 3.9], "range": [3.0, 2.5, 2.1], "range_without_RPBE": [1.5, 1.3, 1.1]}}, "backward": {"rev-vdW-DF2_zero_point_change_to_the_top_eV": -0.02, "rev-vdW-DF2_prefactor_over_the_top_at_300_°C_per_s": "2.6e+13", "log10_rate_constant_per_s": {"rev-vdW-DF2": [-5.1, -1.8, 0.5], "r²SCAN+rVV10": [-6.7, -3.1, -0.6], "optB88-vdW": [-5.0, -1.7, 0.6], "RPBE": [-5.5, -2.2, 0.2], "range": [1.7, 1.4, 1.2], "range_without_RPBE": [1.7, 1.4, 1.2]}}}, "in_rev-vdW-DF2": {"apart": {"CHCCCHCHC*": "C to 3 Rh (×2); C to 1 Rh; C to 2 Rh (×2)", "CHC*": "C to 3 Rh; C to 2 Rh", "CCHCHC*": "C to 3 Rh (×2); C to 1 Rh (×2)"}, "along_the_path": {"before": {"eV_against_the_top_on_the_structures_mesh": -1.01, "parting_C6–C7_Å": 1.4, "bonded": "C to 4 Rh; C to 1 Rh (×2); C to 2 Rh (×3)"}, "top": {"eV_against_the_top_on_the_structures_mesh": 0.0, "parting_C6–C7_Å": 1.89, "bonded": "C to 4 Rh; C to 1 Rh; C to 3 Rh (×2); C to 2 Rh"}, "after": {"eV_against_the_top_on_the_structures_mesh": -0.85, "parting_C6–C7_Å": 2.83, "bonded": "C to 4 Rh; C to 1 Rh (×2); C to 3 Rh (×2); C to 2 Rh"}}, "at_the_top": {"bonds_to_the_slab_Å": {"C1–Rh(s)": [1.96, 2.12, 2.14, 2.31], "C4–Rh(s)": [2.54], "C6–Rh(s)": [1.92, 2.01, 2.08], "C7–Rh(s)": [1.99, 2.07, 2.2], "C8–Rh(s)": [2.03, 2.12]}, "own_bonds_Å": {"C1–C2": 1.44, "C2–H3": 1.09, "C2–C4": 1.38, "C4–H5": 1.09, "C4–C6": 1.43, "C6–C7": 1.89, "C7–C8": 1.42, "C8–H9": 1.1}, "bader_charge_e": -0.97, "bader_charges_e": {"C1": -0.36, "C2": -0.0, "H3": 0.07, "C4": -0.02, "H5": 0.07, "C6": -0.29, "C7": -0.28, "C8": -0.21, "H9": 0.07}, "work_function_eV": {"clean": 5.15, "with_it": 4.59}, "d_band_centre_of_the_bonded_atoms_when_clean_eV": -1.77, "largest_move_of_a_slab_atom_Å": 0.25, "wavenumbers_cm-1": "208i 121 245 258 287 314 336 365 376 430 507 545 573 678 703 786 853 973 1065 1100 1123 1150 1346 1387 2984 3055 3087", "structure_Å": "C1 0.00 0.00 0.34; C2 0.54 0.62 1.52; H3 0.90 0.00 2.34; C4 0.61 2.00 1.55; H5 0.96 2.57 2.41; C6 0.11 2.65 0.37; C7 -1.76 2.65 0.15; C8 -2.47 1.79 1.02; H9 -2.43 1.86 2.12; Rh(s) -0.65 1.57 -1.22; Rh(s) 1.35 -0.15 -1.29; Rh(s) -2.13 -0.12 0.15; Rh(s) -0.13 -1.93 0.00; Rh(s) 1.86 2.48 -0.61; Rh(s) -0.43 4.27 -0.51; Rh(s) -2.85 3.27 -1.39; Rh(s) -4.24 1.52 0.06"}}, "run_times": ["a search for a fragment's poses with the learned potential PET-MAD (81 atoms): 1,140 s on 16 vCPUs (Intel Xeon).", "a search for a step's saddles with the learned potential PET-MAD (81 atoms): 816 s on 16 vCPUs (AMD EPYC).", "rev-vdW-DF2 search for a saddle and its ends in our DFT code, with the learned potential PET-MAD choosing the steps, 2 runs (81 atoms): 851 to 2,626 s each on 16 vCPUs (Intel Xeon).", "rev-vdW-DF2 relaxation of a slab in our DFT code (72 atoms): 34 s on 16 vCPUs (AMD EPYC).", "rev-vdW-DF2 single point on a slab in our DFT code, with a search for lower electronic states, 3 runs (72 to 81 atoms): 25 to 1,165 s each on 16 vCPUs (AMD EPYC, Intel Xeon).", "r²SCAN+rVV10 single point on a slab in our DFT code, with a search for lower electronic states, 2 runs (72 to 81 atoms): 122 to 256 s each on 16 vCPUs (AMD EPYC, Intel Xeon).", "optB88-vdW single point on a slab in our DFT code, with a search for lower electronic states, 2 runs (72 to 81 atoms): 38 to 55 s each on 16 vCPUs (AMD EPYC).", "RPBE single point on a slab in our DFT code, with a search for lower electronic states, 2 runs (72 to 81 atoms): 29 to 51 s each on 16 vCPUs (AMD EPYC).", "searches for saddles and their ends with a learned potential, and not DFT (81 atoms): 43 s on one shared H100.", "rev-vdW-DF2 force constants of an adsorbate by finite differences in our DFT code, 2 runs (81 atoms): 648 to 1,631 s each on 16 vCPUs (AMD EPYC, Intel Xeon)."]}